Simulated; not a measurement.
{"formula": "LiTl2InF6", "space_group": "Fm-3m", "property": "spin–orbit splittings at the band edges", "method": {"name": "r²SCAN with spin–orbit coupling", "program": "dft", "known_error": "In our tests on 11 semiconductors with no atom heavier than tellurium, r²SCAN's split-off energies were typically 5% under the measured ones (in Carrier and Wei, arXiv:cond-mat/0403409), while its gaps are usually too narrow, and its spin splittings have had only one test against measurement (Sakano et al., arXiv:1205.3005)."}, "notes": ["The bands, and so the gap, were made self-consistent with spin–orbit coupling, with no atom moved.", "The crystal has an inversion, which with time reversal keeps every level twofold, so no band's spins are split.", "The remaining notes are on the crystal's structure and ground state.", "Without spin–orbit coupling, the gap in r²SCAN of a halide of Tl or Pb is typically about 10% too narrow.", "With spin–orbit coupling a gap in r²SCAN is usually too narrow, so it needn't be nearer the real one than the gap without."], "values": {"r²SCAN_gap_without_the_coupling_eV": 4.47, "r²SCAN_gap_with_the_coupling_eV": 4.3, "valence_top_at": "X", "conduction_bottom_at": "X", "valence_spin_splitting_meV": 0, "valence_spin_splitting_coefficient_α_eV_Å": 0, "conduction_spin_splitting_meV": 0, "conduction_spin_splitting_coefficient_α_eV_Å": 0}, "structure": {"cell": {"a": 8.392}, "sites": [["Li", "4a", 0, 0, 0], ["Tl", "8c", 0.25, 0.25, 0.25], ["In", "4b", 0.5, 0.5, 0.5], ["F", "24e", 0.251, 0, 0]], "relaxed_in": "r²SCAN", "starting_structure": "a calculated one from the Materials Project"}, "ground_state": {"method": "r²SCAN", "program": "dft", "energy_above_hull_meV_per_atom": 0, "magnetic_order": "none"}, "notes_on_the_results": {"notes": ["Without the coupling, neither edge is a threefold level that lies clear of the other bands, so no split-off energy is given."]}, "run_times": {"this_property": ["r²SCAN+SOC single point with band energies (10 atoms, 4×4×4 k-mesh, with a search for the band edges over many further k-points): 6 s on 16 vCPUs (Intel Xeon)."]}}